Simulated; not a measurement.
{"formula": "CsYP2O7", "space_group": "P2_1/c", "property": "large polarons", "method": {"name": "r²SCAN, by Fröhlich's model and Feynman's solution of it, from the band masses, the Born charges and the vibrations at Γ", "program": "dft", "known_error": "In our tests on six simple semiconductors and halides, the electrons' coupling lay within 20% of the value that follows from measurements in five (listed by Devreese, arXiv:cond-mat/0004497) and was half of it in CuCl (whose measured phonon we took from memory), and holes, edges of d or f bands and compounds of Pb, Bi or Po weren't tested."}, "notes": ["Masses are in electron masses, at the polar phonons' energy from each band edge, and α is the Fröhlich coupling. The model leaves out short-range forces, which can trap a carrier whatever its α.", "Here k is in the reciprocal vectors of the cell that is given.", "The remaining notes are on the crystal's structure and ground state.", "The gap in r²SCAN is typically 20 to 30% too narrow, by our tests."], "structure": {"cell": {"a": 7.927, "b": 10.96, "c": 8.811, "beta": 104.36}, "sites": [["Cs", "4e", 0.1976, 0.1877, 0.0544], ["Y", "4e", 0.2364, 0.5989, 0.2532], ["P", "4e", 0.1305, 0.5977, 0.8214], ["P", "4e", 0.4264, 0.6309, 0.6833], ["O", "4e", 0.0042, 0.5042, 0.728], ["O", "4e", 0.084, 0.7262, 0.7587], ["O", "4e", 0.149, 0.5881, 0.9953], ["O", "4e", 0.319, 0.5633, 0.7938], ["O", "4e", 0.3275, 0.6057, 0.5159], ["O", "4e", 0.395, 0.0716, 0.7722], ["O", "4e", 0.4386, 0.7347, 0.2265]], "relaxed_in": "r²SCAN", "starting_structure": "a calculated one from the Materials Project"}, "values": {"electron_frohlich_coupling": 3.49, "electron_polaron_binding_meV": 168, "electron_polaron_mass_m_e": 1.1, "hole_frohlich_coupling": 15.0, "hole_polaron_binding_meV": null, "hole_polaron_mass_m_e": null, "mean_longitudinal_polar_phonon_meV": 46}, "ground_state": {"method": "r²SCAN", "program": "dft", "energy_above_hull_meV_per_atom": 0, "magnetic_order": "none"}, "notes_on_the_results": {"notes": ["ε∞ is 2.52 and ε₀ is 7.00, and 1/ε∞ − 1/ε₀, as a mean over directions, is 0.254. The longitudinal polar modes that screen most lie between 10 and 150 meV. One mean stands for them only roughly.", "Electrons, at Γ: the conductivity mass is 0.52, and α uses ⟨√m⟩² = 0.51. Summed over the polar modes, α is 3.49, and with a mean phonon of 46 meV the length √(ħ/2mω) is 12.7 Å. The polaron is bound by 168 meV, and its mass is 1.1.", "Holes, at the zone-boundary point k = (0.5, 0, 0): the conductivity mass is 11, and α uses ⟨√m⟩² = 9.3. Summed over the polar modes, α is 14.95, and with a mean phonon of 46 meV the length √(ħ/2mω) is 3.0 Å. The polaron is bound by 1210 meV, and its mass is 11000. With the band's anisotropy, the coupling adds to the polaron's mass, to first order, as α = 17.74 would in a round band. By direction and band, the masses run from about 3.1 to 36 or more, so one mass stands for them only roughly. The polaron's binding and mass count as no value, since so strongly coupled a carrier may well trap itself and hop, which a large polaron's model doesn't describe. Many carriers would lie further from the edge than the band was followed, so the conductivity mass and the polaron's mass are rough. At Γ the valence bands are within 0.03 eV of this edge, which a parabola with that conductivity mass wouldn't be, so the holes' values are rough.", "Each band within 0.12 eV of an edge is calculated out to 0.4 Å⁻¹ from it, and interpolated smoothly between the calculated directions. The conductivity mass is from the carriers' mean squared speed in those bands, by Boltzmann's weights. Their kT is set to two fifths of the phonons' energy, so that a parabolic band's current would be carried at that energy.", "For the coupling and the range of masses, a band is taken as a parabola in each direction, which understates α and the polaron's mass where it flattens further out. Where it doesn't reach the phonons' energy, the parabola is fitted where it comes nearest to that, and is rough. In the coupling, a split-off band counts by its Boltzmann factor at 300 K, or is left out if it's over 0.04 eV away and flat in some direction. A polaron's mass is the conductivity mass times the factor that Feynman's whole solution gives for the ellipsoid that best fits its band."]}, "run_times": {"this_property": ["r²SCAN DFPT Γ-point phonons, permittivity and Born charges with their ground state (44 atoms, 16 k-points, further k-points of its own for the field's response): 4.1 min on 16 vCPUs (Intel Xeon).", "r²SCAN single point with band energies, 2 runs (44 atoms, 16 k-points, bands at 105 k-points): 82 to 94 s each on 16 vCPUs (Intel Xeon).", "Together these used 1.9 vCPU-hours."]}}